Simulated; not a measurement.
{"formula": "Nb2Se", "space_group": "C2/m", "property": "Bader charges", "method": {"name": "r²SCAN, with Bader's analysis of the density", "program": "our DFT code", "known_error": "In our tests on over 100 crystals, our DFT code's and VASP's mean charges of an element differed by 0.01 e in the median, and by about 0.3 e at most, in perchlorates, where our DFT code's match a calculation with all the electrons."}, "notes": ["Sites are numbered by element in the order of the structure's list, and are given only where an element's atoms differ by 0.05 e or more.", "A Bader charge is not an oxidation state: in a salt it's usually smaller, and in an alloy it also counts how the atoms share the space.", "Our own script averages the atoms' charges, and gives any maximum of the density on a bond between two like atoms of a non-metal or metalloid to those atoms.", "Electrons between the atoms, as in an electride, count as an atom's unless the density has a maximum there."], "values": {"mean_charges_e": {"Nb": 0.52, "Se": -1.04}, "charges_of_unlike_sites_e": {"Nb1": 0.34, "Nb2": 0.91, "Nb3": 0.33, "Nb4": 0.49}, "mean_basin_volumes_Å3": {"Nb": 16.5, "Se": 23.3}}, "structure": {"cell": {"a": 14.044, "b": 3.434, "c": 9.349, "beta": 92.41}, "sites": [["Nb", "4i", 0.0849, 0, 0.3979], ["Nb", "4i", 0.2173, 0, 0.1222], ["Nb", "4i", 0.2564, 0, 0.623], ["Nb", "4i", 0.414, 0, 0.3545], ["Se", "4i", 0.14, 0, 0.8596], ["Se", "4i", 0.4235, 0, 0.8146]], "relaxed_in": "r²SCAN", "starting_structure": "a measured one from the Crystallography Open Database"}, "ground_state": {"method": "r²SCAN", "program": "our DFT code", "energy_above_hull_meV_per_atom": 0, "magnetic_order": "none"}, "run_times": {"this_property": ["Our DFT code, r²SCAN single point with Bader charges (12 atoms, 432 k-points): 24 s on 16 vCPUs (Intel Xeon)."]}}